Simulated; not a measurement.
{"material": "amorphous Ge₀.₇Al₀.₃O₁.₈₅ on 4H-SiC", "family": "amorphous insulators on GaN and silicon carbide", "design": {"channel": "4H-SiC", "host": "Ge", "guest": "Al", "share": 0.3, "nitrogen": 0}, "what": "one periodic stack of amorphous Ge₀.₇Al₀.₃O₁.₈₅ and 4H-SiC(0001), with two interfaces", "formula": "Al12C120Ge28H24O86Si120", "method": "Quenched from the melt with the learned potential PET-MAD, and partly relaxed in r²SCAN with the channel's inner planes held. The barriers use this stack's line-up, HSE06 edges for the channel, and dielectric-dependent PBE0 edges for the vibrating glass. The channel is two mirrored halves, whose backs are capped with hydrogen and face each other across a gap.", "check_against_measurements": {"summary": "Barriers for holes were compared with 18 photoemission values from three groups, mostly of simple oxides on GaN. A change of insulator within one group's values was 0.63 eV off, against 1.03 eV for predicting no change, but among the metal oxides alone it was hardly better than predicting no change. Barriers for electrons failed the same check (1.6 eV off, no better than no change), and oxynitrides, the interface's own dipole and the other properties are unchecked.", "properties": {"barrier for holes": {"bar": "missed, with an error in a change of 0.63 eV, where 0.5 was allowed and predicting no change gives 1.03", "least_change_taken_as_resolved": "0.65 eV"}}, "failed": {"barrier for electrons": "an error in a change of 1.63 eV, against a bar of 0.50 and 1.60 for predicting no change"}}, "known_limit": "Against 12 measured cases on GaN and SiC, ten of this method's conduction edges were within about 0.8 eV, as often high as low. MgO's was about 3 eV too low, and that of an oxide of Al and Ti 1.5 eV too high. So a change in the barrier for electrons between insulators was no better than predicting none.", "caveats": ["By our own rule, a cell is partly crystallised if its cations' strongest Bragg peak is over half a perfect crystal's. Glassy ones have 0.15 to 0.4 of it, and some lie between.", "The hybrid's gaps of these glasses can miss those of real films by about 2 eV either way. Silica's is 9.9 eV against a measured 8.9 (Afanas'ev and Stesmans, 2000), and MgO's barriers on GaN are 2.3 eV for holes and 0.1 for electrons, against a measured 1.2 and 2.8 (Supardan and colleagues, 2019)."], "quench_ps": 13.8, "partly_crystallised": false, "strongest_bragg_peak_of_the_cations": 0.203, "barriers_ev": {"electrons": 0.041, "holes": 3.58}, "r2scan_gap_at_one_k_point_ev": 1.919, "largest_force_left_ev_angstrom": 0.1, "structure_from_learned_potential": {"lattice_angstrom": [[9.228, 5.328, 0.0], [-9.228, 5.328, 0.0], [0.0, 0.0, 47.592]], "sites_fractional": [["Si", 0.9972, 0.4982, 0.5768], ["Si", 0.1684, 0.8336, 0.5768], ["Si", 0.9933, 0.998, 0.5764], ["Si", 0.1638, 0.3333, 0.5759], ["Si", 0.3384, 0.6703, 0.5761], ["Si", 0.3289, 0.1621, 0.5762], ["Si", 0.4982, 0.4961, 0.5759], ["Si", 0.665, 0.8323, 0.5747], ["Si", 0.5022, 0.0007, 0.5747], ["Si", 0.6701, 0.3321, 0.5764], ["Si", 0.829, 0.6604, 0.5759], ["Si", 0.8336, 0.1648, 0.5746], ["C", 0.1674, 0.6662, 0.5639], ["C", 0.3338, 0.9991, 0.5627], ["C", 0.1638, 0.1649, 0.5632], ["C", 0.333, 0.4998, 0.5631], ["C", 0.5009, 0.8349, 0.5616], ["C", 0.4993, 0.329, 0.5637], ["C", 0.6639, 0.6646, 0.5627], ["C", 0.831, 0.9979, 0.5616], ["C", 0.667, 0.1664, 0.5622], ["C", 0.832, 0.4971, 0.5617], ["C", 0.9993, 0.8322, 0.5639], ["C", 0.9989, 0.3329, 0.5624], ["Si", 0.1665, 0.6666, 0.5237], ["Si", 0.3333, 0.9998, 0.523], ["Si", 0.166, 0.1663, 0.5233], ["Si", 0.3332, 0.5001, 0.5233], ["Si", 0.5, 0.8336, 0.5225], ["Si", 0.5001, 0.3325, 0.5234], ["Si", 0.6661, 0.6661, 0.5231], ["Si", 0.8331, 0.9995, 0.5226], ["Si", 0.6667, 0.167, 0.5227], ["Si", 0.833, 0.4992, 0.5229], ["Si", 0.9999, 0.8331, 0.5237], ["Si", 0.9998, 0.3336, 0.523], ["C", 0.1667, 0.5, 0.5098], ["C", 0.3333, 0.8333, 0.5098], ["C", 0.1667, 1.0, 0.5098], ["C", 0.3333, 0.3333, 0.5098], ["C", 0.5, 0.6667, 0.5098], ["C", 0.5, 0.1667, 0.5098], ["C", 0.6667, 0.5, 0.5098], ["C", 0.8333, 0.8333, 0.5098], ["C", 0.6667, 1.0, 0.5098], ["C", 0.8333, 0.3333, 0.5098], ["C", 0.0, 0.6667, 0.5098], ["C", 0.0, 0.1667, 0.5098], ["Si", 0.1667, 0.5, 0.47], ["Si", 0.3333, 0.8333, 0.47], ["Si", 0.1667, 1.0, 0.47], ["Si", 0.3333, 0.3333, 0.47], ["Si", 0.5, 0.6667, 0.47], ["Si", 0.5, 0.1667, 0.47], ["Si", 0.6667, 0.5, 0.47], ["Si", 0.8333, 0.8333, 0.47], ["Si", 0.6667, 1.0, 0.47], ["Si", 0.8333, 0.3333, 0.47], ["Si", 0.0, 0.6667, 0.47], ["Si", 0.0, 0.1667, 0.47], ["C", 0.1667, 0.6667, 0.4568], ["C", 0.3333, 0.0, 0.4568], ["C", 0.1667, 0.1667, 0.4568], ["C", 0.3333, 0.5, 0.4568], ["C", 0.5, 0.8333, 0.4568], ["C", 0.5, 0.3333, 0.4568], ["C", 0.6667, 0.6667, 0.4568], ["C", 0.8333, 0.0, 0.4568], ["C", 0.6667, 0.1667, 0.4568], ["C", 0.8333, 0.5, 0.4568], ["C", 0.0, 0.8333, 0.4568], ["C", 0.0, 0.3333, 0.4568], ["Si", 0.1667, 0.6667, 0.4171], ["Si", 0.3333, 0.0, 0.4171], ["Si", 0.1667, 0.1667, 0.4171], ["Si", 0.3333, 0.5, 0.4171], ["Si", 0.5, 0.8333, 0.4171], ["Si", 0.5, 0.3333, 0.4171], ["Si", 0.6667, 0.6667, 0.4171], ["Si", 0.8333, 0.0, 0.4171], ["Si", 0.6667, 0.1667, 0.4171], ["Si", 0.8333, 0.5, 0.4171], ["Si", 0.0, 0.8333, 0.4171], ["Si", 0.0, 0.3333, 0.4171], ["C", 1.0, 0.5, 0.404], ["C", 0.1667, 0.8333, 0.404], ["C", 0.0, 0.0, 0.404], ["C", 0.1667, 0.3333, 0.404], ["C", 0.3333, 0.6667, 0.404], ["C", 0.3333, 0.1667, 0.404], ["C", 0.5, 0.5, 0.404], ["C", 0.6667, 0.8333, 0.404], ["C", 0.5, 1.0, 0.404], ["C", 0.6667, 0.3333, 0.404], ["C", 0.8333, 0.6667, 0.404], ["C", 0.8333, 0.1667, 0.404], ["Si", 1.0, 0.5, 0.3642], ["Si", 0.1667, 0.8333, 0.3642], ["Si", 0.0, 0.0, 0.3642], ["Si", 0.1667, 0.3333, 0.3642], ["Si", 0.3333, 0.6667, 0.3642], ["Si", 0.3333, 0.1667, 0.3642], ["Si", 0.5, 0.5, 0.3642], ["Si", 0.6667, 0.8333, 0.3642], ["Si", 0.5, 1.0, 0.3642], ["Si", 0.6667, 0.3333, 0.3642], ["Si", 0.8333, 0.6667, 0.3642], ["Si", 0.8333, 0.1667, 0.3642], ["C", 0.1667, 0.6667, 0.3509], ["C", 0.3333, 0.0, 0.3509], ["C", 0.1667, 0.1667, 0.3509], ["C", 0.3333, 0.5, 0.3509], ["C", 0.5, 0.8333, 0.3509], ["C", 0.5, 0.3333, 0.3509], ["C", 0.6667, 0.6667, 0.3509], ["C", 0.8333, 0.0, 0.3509], ["C", 0.6667, 0.1667, 0.3509], ["C", 0.8333, 0.5, 0.3509], ["C", 0.0, 0.8333, 0.3509], ["C", 0.0, 0.3333, 0.3509], ["H", 0.1667, 0.6667, 0.3285], ["H", 0.3333, 0.0, 0.3285], ["H", 0.1667, 0.1667, 0.3285], ["H", 0.3333, 0.5, 0.3285], ["H", 0.5, 0.8333, 0.3285], ["H", 0.5, 0.3333, 0.3285], ["H", 0.6667, 0.6667, 0.3285], ["H", 0.8333, 0.0, 0.3285], ["H", 0.6667, 0.1667, 0.3285], ["H", 0.8333, 0.5, 0.3285], ["H", 0.0, 0.8333, 0.3285], ["H", 0.0, 0.3333, 0.3285], ["Si", 0.0102, 0.5159, 0.9968], ["Si", 0.1721, 0.8405, 0.0013], ["Si", 0.0084, 0.0055, 0.9999], ["Si", 0.1768, 0.3475, 0.9981], ["Si", 0.3393, 0.6725, 0.0036], ["Si", 0.3409, 0.1752, 0.0004], ["Si", 0.507, 0.508, 0.0008], ["Si", 0.6687, 0.8451, 0.9985], ["Si", 0.5001, 0.0049, 0.0026], ["Si", 0.6749, 0.3379, 0.9986], ["Si", 0.8387, 0.6785, 0.9991], ["Si", 0.8402, 0.1707, 0.9962], ["C", 0.1719, 0.6732, 0.0139], ["C", 0.3354, 0.0073, 0.0147], ["C", 0.1718, 0.1765, 0.0121], ["C", 0.3392, 0.5054, 0.0145], ["C", 0.5051, 0.8397, 0.0146], ["C", 0.509, 0.3414, 0.0131], ["C", 0.6714, 0.6775, 0.0123], ["C", 0.8388, 0.0058, 0.0117], ["C", 0.6737, 0.1708, 0.0124], ["C", 0.84, 0.5093, 0.0113], ["C", 0.0047, 0.8393, 0.014], ["C", 0.0045, 0.3422, 0.0099], ["Si", 0.1665, 0.6671, 0.0532], ["Si", 0.3333, 0.0013, 0.0535], ["Si", 0.1673, 0.1686, 0.0523], ["Si", 0.3338, 0.4999, 0.0535], ["Si", 0.5015, 0.8343, 0.0537], ["Si", 0.502, 0.3347, 0.0526], ["Si", 0.6677, 0.6691, 0.0524], ["Si", 0.8339, 0.0009, 0.0521], ["Si", 0.6688, 0.1679, 0.0523], ["Si", 0.8347, 0.5017, 0.0518], ["Si", 0.0004, 0.8341, 0.0531], ["Si", 0.0002, 0.3348, 0.0513], ["C", 0.1667, 0.5, 0.066], ["C", 0.3333, 0.8333, 0.066], ["C", 0.1667, 1.0, 0.066], ["C", 0.3333, 0.3333, 0.066], ["C", 0.5, 0.6667, 0.066], ["C", 0.5, 0.1667, 0.066], ["C", 0.6667, 0.5, 0.066], ["C", 0.8333, 0.8333, 0.066], ["C", 0.6667, 1.0, 0.066], ["C", 0.8333, 0.3333, 0.066], ["C", 0.0, 0.6667, 0.066], ["C", 0.0, 0.1667, 0.066], ["Si", 0.1667, 0.5, 0.1058], ["Si", 0.3333, 0.8333, 0.1058], ["Si", 0.1667, 1.0, 0.1058], ["Si", 0.3333, 0.3333, 0.1058], ["Si", 0.5, 0.6667, 0.1058], ["Si", 0.5, 0.1667, 0.1058], ["Si", 0.6667, 0.5, 0.1058], ["Si", 0.8333, 0.8333, 0.1058], ["Si", 0.6667, 1.0, 0.1058], ["Si", 0.8333, 0.3333, 0.1058], ["Si", 0.0, 0.6667, 0.1058], ["Si", 0.0, 0.1667, 0.1058], ["C", 0.1667, 0.6667, 0.1191], ["C", 0.3333, 0.0, 0.1191], ["C", 0.1667, 0.1667, 0.1191], ["C", 0.3333, 0.5, 0.1191], ["C", 0.5, 0.8333, 0.1191], ["C", 0.5, 0.3333, 0.1191], ["C", 0.6667, 0.6667, 0.1191], ["C", 0.8333, 0.0, 0.1191], ["C", 0.6667, 0.1667, 0.1191], ["C", 0.8333, 0.5, 0.1191], ["C", 0.0, 0.8333, 0.1191], ["C", 0.0, 0.3333, 0.1191], ["Si", 0.1667, 0.6667, 0.1587], ["Si", 0.3333, 0.0, 0.1587], ["Si", 0.1667, 0.1667, 0.1587], ["Si", 0.3333, 0.5, 0.1587], ["Si", 0.5, 0.8333, 0.1587], ["Si", 0.5, 0.3333, 0.1587], ["Si", 0.6667, 0.6667, 0.1587], ["Si", 0.8333, 0.0, 0.1587], ["Si", 0.6667, 0.1667, 0.1587], ["Si", 0.8333, 0.5, 0.1587], ["Si", 0.0, 0.8333, 0.1587], ["Si", 0.0, 0.3333, 0.1587], ["C", 1.0, 0.5, 0.1718], ["C", 0.1667, 0.8333, 0.1718], ["C", 0.0, 0.0, 0.1718], ["C", 0.1667, 0.3333, 0.1718], ["C", 0.3333, 0.6667, 0.1718], ["C", 0.3333, 0.1667, 0.1718], ["C", 0.5, 0.5, 0.1718], ["C", 0.6667, 0.8333, 0.1718], ["C", 0.5, 1.0, 0.1718], ["C", 0.6667, 0.3333, 0.1718], ["C", 0.8333, 0.6667, 0.1718], ["C", 0.8333, 0.1667, 0.1718], ["Si", 1.0, 0.5, 0.2116], ["Si", 0.1667, 0.8333, 0.2116], ["Si", 0.0, 0.0, 0.2116], ["Si", 0.1667, 0.3333, 0.2116], ["Si", 0.3333, 0.6667, 0.2116], ["Si", 0.3333, 0.1667, 0.2116], ["Si", 0.5, 0.5, 0.2116], ["Si", 0.6667, 0.8333, 0.2116], ["Si", 0.5, 1.0, 0.2116], ["Si", 0.6667, 0.3333, 0.2116], ["Si", 0.8333, 0.6667, 0.2116], ["Si", 0.8333, 0.1667, 0.2116], ["C", 0.1667, 0.6667, 0.2249], ["C", 0.3333, 0.0, 0.2249], ["C", 0.1667, 0.1667, 0.2249], ["C", 0.3333, 0.5, 0.2249], ["C", 0.5, 0.8333, 0.2249], ["C", 0.5, 0.3333, 0.2249], ["C", 0.6667, 0.6667, 0.2249], ["C", 0.8333, 0.0, 0.2249], ["C", 0.6667, 0.1667, 0.2249], ["C", 0.8333, 0.5, 0.2249], ["C", 0.0, 0.8333, 0.2249], ["C", 0.0, 0.3333, 0.2249], ["H", 0.1667, 0.6667, 0.2474], ["H", 0.3333, 0.0, 0.2474], ["H", 0.1667, 0.1667, 0.2474], ["H", 0.3333, 0.5, 0.2474], ["H", 0.5, 0.8333, 0.2474], ["H", 0.5, 0.3333, 0.2474], ["H", 0.6667, 0.6667, 0.2474], ["H", 0.8333, 0.0, 0.2474], ["H", 0.6667, 0.1667, 0.2474], ["H", 0.8333, 0.5, 0.2474], ["H", 0.0, 0.8333, 0.2474], ["H", 0.0, 0.3333, 0.2474], ["Ge", 0.1294, 0.3123, 0.6456], ["O", 0.2377, 0.9859, 0.8357], ["Ge", 0.5764, 0.6147, 0.8687], ["O", 0.0486, 0.0004, 0.7419], ["Al", 0.6578, 0.7771, 0.7827], ["O", 0.4104, 0.2362, 0.7066], ["O", 0.394, 0.0666, 0.6577], ["Al", 0.3613, 0.7259, 0.8962], ["O", 0.4753, 0.985, 0.9691], ["O", 0.2372, 0.6403, 0.7629], ["O", 0.8251, 0.1545, 0.609], ["O", 0.7947, 0.1548, 0.7185], ["Ge", 0.4734, 0.8481, 0.9484], ["Ge", 0.016, 0.4655, 0.8285], ["Ge", 0.571, 0.4009, 0.6993], ["Ge", 0.0679, 0.8623, 0.7278], ["Ge", 0.3694, 0.5203, 0.9466], ["O", 0.3591, 0.2732, 0.8708], ["Al", 0.6756, 0.2472, 0.8299], ["O", 0.1603, 0.5866, 0.9106], ["O", 0.7148, 0.3786, 0.7111], ["O", 0.7877, 0.9471, 0.7694], ["O", 0.8448, 0.1576, 0.9617], ["O", 0.662, 0.8411, 0.6095], ["O", 0.6523, 0.8705, 0.9628], ["O", 0.9336, 0.7776, 0.7032], ["O", 0.1524, 0.4747, 0.6611], ["O", 0.4689, 0.8872, 0.8783], ["O", 0.0021, 0.5033, 0.8638], ["O", 0.6897, 0.3241, 0.6115], ["O", 0.84, 0.7006, 0.965], ["O", 0.7875, 0.0534, 0.8919], ["Ge", 0.4093, 0.7825, 0.7729], ["O", 0.4028, 0.6201, 0.8694], ["Ge", 0.2246, 0.2627, 0.8934], ["O", 0.7598, 0.276, 0.6599], ["O", 0.5299, 0.2515, 0.9167], ["O", 0.588, 0.4268, 0.6626], ["Ge", 0.3216, 0.6202, 0.6701], ["O", 0.6859, 0.3298, 0.965], ["Al", 0.847, 0.5126, 0.6283], ["O", 0.9825, 0.4957, 0.6104], ["O", 0.4962, 0.4805, 0.6097], ["Al", 0.3675, 0.2264, 0.9333], ["O", 0.4749, 0.6142, 0.657], ["O", 0.3859, 0.7996, 0.6593], ["O", 0.6248, 0.0565, 0.9257], ["O", 0.1042, 0.2209, 0.7724], ["O", 0.7206, 0.7863, 0.8658], ["O", 0.1604, 0.3426, 0.6097], ["Ge", 0.5806, 0.4898, 0.8053], ["Ge", 0.4577, 0.4505, 0.6448], ["O", 0.9725, 0.1587, 0.656], ["Ge", 0.2446, 0.9983, 0.6341], ["O", 0.6213, 0.2064, 0.867], ["O", 0.5809, 0.5492, 0.7164], ["O", 0.3155, 0.1481, 0.6108], ["Al", 0.7829, 0.0279, 0.9336], ["Ge", 0.1342, 0.7057, 0.9397], ["O", 0.0284, 0.7665, 0.9208], ["O", 0.8613, 0.911, 0.9209], ["O", 0.0981, 0.3184, 0.8872], ["O", 0.4239, 0.4185, 0.7833], ["Ge", 0.1108, 0.0473, 0.8342], ["Al", 0.3792, 0.6133, 0.8311], ["O", 0.4939, 0.7569, 0.804], ["O", 0.1982, 0.1238, 0.9162], ["O", 0.4598, 0.6874, 0.9238], ["Ge", 0.5119, 0.8437, 0.6301], ["O", 0.0329, 0.7375, 0.7549], ["Ge", 0.3757, 0.0662, 0.6944], ["O", 0.6323, 0.381, 0.8213], ["Al", 0.688, 0.1623, 0.6298], ["Al", 0.5346, 0.3079, 0.881], ["O", 0.016, 0.9993, 0.9656], ["Ge", 0.1224, 0.6938, 0.7795], ["Ge", 0.9384, 0.788, 0.6662], ["O", 0.3527, 0.179, 0.9672], ["O", 0.1641, 0.8373, 0.9673], ["Ge", 0.9776, 0.0307, 0.7727], ["O", 0.2885, 0.3103, 0.656], ["O", 0.9126, 0.6189, 0.6583], ["O", 0.9742, 0.9996, 0.6104], ["O", 0.323, 0.8233, 0.9261], ["O", 0.517, 0.7023, 0.7557], ["O", 0.5075, 0.52, 0.9665], ["O", 0.5399, 0.0904, 0.813], ["Ge", 0.0138, 0.4235, 0.8953], ["O", 0.5191, 0.0066, 0.6104], ["O", 0.369, 0.6951, 0.6098], ["Ge", 0.6309, 0.99, 0.7255], ["O", 0.1993, 0.5182, 0.8223], ["O", 0.2955, 0.8521, 0.7919], ["O", 0.2441, 0.9233, 0.7136], ["O", 0.3516, 0.6755, 0.9687], ["O", 0.6737, 0.9953, 0.6486], ["O", 0.1857, 0.8484, 0.6113], ["Ge", 0.8462, 0.9972, 0.6365], ["Ge", 0.2651, 0.2543, 0.7896], ["O", 0.5473, 0.0717, 0.7018], ["O", 0.0348, 0.5486, 0.9625], ["O", 0.8154, 0.844, 0.6566], ["O", 0.11, 0.946, 0.6593], ["O", 0.3417, 0.6102, 0.7068], ["O", 0.8583, 0.3007, 0.8226], ["O", 0.508, 0.5504, 0.8329], ["O", 0.2085, 0.232, 0.8247], ["O", 0.6332, 0.8481, 0.7078], ["O", 0.5135, 0.949, 0.7541], ["Al", 0.6872, 0.2535, 0.9334], ["O", 0.3167, 0.1225, 0.7821], ["Ge", 0.7288, 0.2387, 0.695], ["Ge", 0.5163, 0.6685, 0.7193], ["Ge", 0.9567, 0.8481, 0.943], ["O", 0.0021, 0.5919, 0.8054], ["O", 0.996, 0.9579, 0.8049], ["O", 0.0216, 0.0258, 0.8653], ["Ge", 0.36, 0.0303, 0.8077], ["Al", 0.6175, 0.0502, 0.8863], ["O", 0.8502, 0.3412, 0.913], ["Al", 0.8548, 0.9383, 0.8827], ["O", 0.6282, 0.499, 0.8819], ["O", 0.2052, 0.3839, 0.964], ["O", 0.7078, 0.6511, 0.7904], ["O", 0.8124, 0.6334, 0.6091], ["O", 0.3622, 0.3952, 0.92]]}, "structure_after_r2scan": {"lattice_angstrom": [[9.228, 5.328, 0.0], [-9.228, 5.328, 0.0], [0.0, 0.0, 47.592]], "sites_fractional": [["Si", 0.9971, 0.497, 0.5765], ["Si", 0.166, 0.831, 0.5763], ["Si", 0.9923, 0.9961, 0.5762], ["Si", 0.1625, 0.3313, 0.5757], ["Si", 0.3371, 0.6679, 0.576], ["Si", 0.3267, 0.1597, 0.5763], ["Si", 0.4967, 0.4936, 0.5762], ["Si", 0.6643, 0.8307, 0.5745], ["Si", 0.5, 0.9988, 0.5745], ["Si", 0.6691, 0.3305, 0.5763], ["Si", 0.8288, 0.6602, 0.5756], ["Si", 0.8322, 0.1629, 0.5747], ["C", 0.1667, 0.6645, 0.5638], ["C", 0.3322, 0.9974, 0.5627], ["C", 0.1627, 0.1635, 0.5633], ["C", 0.332, 0.4978, 0.5633], ["C", 0.4997, 0.8333, 0.5617], ["C", 0.498, 0.3272, 0.564], ["C", 0.6626, 0.6627, 0.5629], ["C", 0.8302, 0.9966, 0.5617], ["C", 0.6657, 0.1647, 0.5623], ["C", 0.8313, 0.4961, 0.5618], ["C", 0.9982, 0.831, 0.5636], ["C", 0.9976, 0.3311, 0.5625], ["Si", 0.1665, 0.6661, 0.5235], ["Si", 0.3331, 0.9995, 0.5229], ["Si", 0.1658, 0.166, 0.5233], ["Si", 0.3331, 0.4998, 0.5233], ["Si", 0.4999, 0.8334, 0.5225], ["Si", 0.4998, 0.3321, 0.5235], ["Si", 0.6657, 0.6658, 0.5231], ["Si", 0.833, 0.9994, 0.5225], ["Si", 0.6666, 0.1667, 0.5227], ["Si", 0.8328, 0.4989, 0.5228], ["Si", 0.9997, 0.8329, 0.5234], ["Si", 0.9995, 0.3331, 0.523], ["C", 0.1667, 0.5, 0.5098], ["C", 0.3333, 0.8333, 0.5098], ["C", 0.1667, 1.0, 0.5098], ["C", 0.3333, 0.3333, 0.5098], ["C", 0.5, 0.6667, 0.5098], ["C", 0.5, 0.1667, 0.5098], ["C", 0.6667, 0.5, 0.5098], ["C", 0.8333, 0.8333, 0.5098], ["C", 0.6667, 1.0, 0.5098], ["C", 0.8333, 0.3333, 0.5098], ["C", 0.0, 0.6667, 0.5098], ["C", 0.0, 0.1667, 0.5098], ["Si", 0.1667, 0.5, 0.47], ["Si", 0.3333, 0.8333, 0.47], ["Si", 0.1667, 1.0, 0.47], ["Si", 0.3333, 0.3333, 0.47], ["Si", 0.5, 0.6667, 0.47], ["Si", 0.5, 0.1667, 0.47], ["Si", 0.6667, 0.5, 0.47], ["Si", 0.8333, 0.8333, 0.47], ["Si", 0.6667, 1.0, 0.47], ["Si", 0.8333, 0.3333, 0.47], ["Si", 0.0, 0.6667, 0.47], ["Si", 0.0, 0.1667, 0.47], ["C", 0.1667, 0.6667, 0.4568], ["C", 0.3333, 0.0, 0.4568], ["C", 0.1667, 0.1667, 0.4568], ["C", 0.3333, 0.5, 0.4568], ["C", 0.5, 0.8333, 0.4568], ["C", 0.5, 0.3333, 0.4568], ["C", 0.6667, 0.6667, 0.4568], ["C", 0.8333, 0.0, 0.4568], ["C", 0.6667, 0.1667, 0.4568], ["C", 0.8333, 0.5, 0.4568], ["C", 0.0, 0.8333, 0.4568], ["C", 0.0, 0.3333, 0.4568], ["Si", 0.1667, 0.6667, 0.4171], ["Si", 0.3333, 0.0, 0.4171], ["Si", 0.1667, 0.1667, 0.4171], ["Si", 0.3333, 0.5, 0.4171], ["Si", 0.5, 0.8333, 0.4171], ["Si", 0.5, 0.3333, 0.4171], ["Si", 0.6667, 0.6667, 0.4171], ["Si", 0.8333, 0.0, 0.4171], ["Si", 0.6667, 0.1667, 0.4171], ["Si", 0.8333, 0.5, 0.4171], ["Si", 0.0, 0.8333, 0.4171], ["Si", 0.0, 0.3333, 0.4171], ["C", 1.0, 0.5, 0.404], ["C", 0.1667, 0.8333, 0.404], ["C", 0.0, 0.0, 0.404], ["C", 0.1667, 0.3333, 0.404], ["C", 0.3333, 0.6667, 0.404], ["C", 0.3333, 0.1667, 0.404], ["C", 0.5, 0.5, 0.404], ["C", 0.6667, 0.8333, 0.404], ["C", 0.5, 1.0, 0.404], ["C", 0.6667, 0.3333, 0.404], ["C", 0.8333, 0.6667, 0.404], ["C", 0.8333, 0.1667, 0.404], ["Si", 1.0, 0.5, 0.3642], ["Si", 0.1667, 0.8333, 0.3642], ["Si", 0.0, 0.0, 0.3642], ["Si", 0.1667, 0.3333, 0.3642], ["Si", 0.3333, 0.6667, 0.3642], ["Si", 0.3333, 0.1667, 0.3642], ["Si", 0.5, 0.5, 0.3642], ["Si", 0.6667, 0.8333, 0.3642], ["Si", 0.5, 1.0, 0.3642], ["Si", 0.6667, 0.3333, 0.3642], ["Si", 0.8333, 0.6667, 0.3642], ["Si", 0.8333, 0.1667, 0.3642], ["C", 0.1667, 0.6667, 0.3509], ["C", 0.3333, 0.0, 0.3509], ["C", 0.1667, 0.1667, 0.3509], ["C", 0.3333, 0.5, 0.3509], ["C", 0.5, 0.8333, 0.3509], ["C", 0.5, 0.3333, 0.3509], ["C", 0.6667, 0.6667, 0.3509], ["C", 0.8333, 0.0, 0.3509], ["C", 0.6667, 0.1667, 0.3509], ["C", 0.8333, 0.5, 0.3509], ["C", 0.0, 0.8333, 0.3509], ["C", 0.0, 0.3333, 0.3509], ["H", 0.1667, 0.6667, 0.3285], ["H", 0.3333, 0.0, 0.3285], ["H", 0.1667, 0.1667, 0.3285], ["H", 0.3333, 0.5, 0.3285], ["H", 0.5, 0.8333, 0.3285], ["H", 0.5, 0.3333, 0.3285], ["H", 0.6667, 0.6667, 0.3285], ["H", 0.8333, 0.0, 0.3285], ["H", 0.6667, 0.1667, 0.3285], ["H", 0.8333, 0.5, 0.3285], ["H", 0.0, 0.8333, 0.3285], ["H", 0.0, 0.3333, 0.3285], ["Si", 0.0062, 0.5101, 0.9972], ["Si", 0.1673, 0.8361, 0.0012], ["Si", 0.0041, 0.0012, 0.0001], ["Si", 0.1733, 0.3422, 0.9984], ["Si", 0.3365, 0.6684, 0.0035], ["Si", 0.3375, 0.1704, 0.0013], ["Si", 0.5037, 0.503, 0.0013], ["Si", 0.6648, 0.8379, 0.9992], ["Si", 0.4952, 0.9991, 0.0025], ["Si", 0.6704, 0.3329, 0.9987], ["Si", 0.8348, 0.6726, 0.9998], ["Si", 0.8312, 0.1648, 0.9965], ["C", 0.1691, 0.6695, 0.0137], ["C", 0.3316, 0.002, 0.0147], ["C", 0.1682, 0.172, 0.0122], ["C", 0.3358, 0.5014, 0.0145], ["C", 0.5022, 0.8356, 0.0147], ["C", 0.5059, 0.3373, 0.0134], ["C", 0.6682, 0.6724, 0.0128], ["C", 0.8351, 0.0023, 0.0115], ["C", 0.6681, 0.1659, 0.0127], ["C", 0.8365, 0.5042, 0.0115], ["C", 0.0013, 0.8357, 0.0141], ["C", 0.9999, 0.3362, 0.0095], ["Si", 0.1662, 0.6667, 0.0531], ["Si", 0.3325, 0.0001, 0.0536], ["Si", 0.1666, 0.1678, 0.0524], ["Si", 0.3333, 0.4993, 0.0535], ["Si", 0.501, 0.8336, 0.0537], ["Si", 0.5016, 0.3341, 0.0528], ["Si", 0.6671, 0.6681, 0.0527], ["Si", 0.8332, 0.0004, 0.0521], ["Si", 0.6675, 0.1667, 0.0525], ["Si", 0.8341, 0.5007, 0.0519], ["Si", 0.0001, 0.8337, 0.0531], ["Si", 0.9993, 0.3335, 0.0514], ["C", 0.1667, 0.5, 0.066], ["C", 0.3333, 0.8333, 0.066], ["C", 0.1667, 1.0, 0.066], ["C", 0.3333, 0.3333, 0.066], ["C", 0.5, 0.6667, 0.066], ["C", 0.5, 0.1667, 0.066], ["C", 0.6667, 0.5, 0.066], ["C", 0.8333, 0.8333, 0.066], ["C", 0.6667, 1.0, 0.066], ["C", 0.8333, 0.3333, 0.066], ["C", 0.0, 0.6667, 0.066], ["C", 0.0, 0.1667, 0.066], ["Si", 0.1667, 0.5, 0.1058], ["Si", 0.3333, 0.8333, 0.1058], ["Si", 0.1667, 1.0, 0.1058], ["Si", 0.3333, 0.3333, 0.1058], ["Si", 0.5, 0.6667, 0.1058], ["Si", 0.5, 0.1667, 0.1058], ["Si", 0.6667, 0.5, 0.1058], ["Si", 0.8333, 0.8333, 0.1058], ["Si", 0.6667, 1.0, 0.1058], ["Si", 0.8333, 0.3333, 0.1058], ["Si", 0.0, 0.6667, 0.1058], ["Si", 0.0, 0.1667, 0.1058], ["C", 0.1667, 0.6667, 0.1191], ["C", 0.3333, 0.0, 0.1191], ["C", 0.1667, 0.1667, 0.1191], ["C", 0.3333, 0.5, 0.1191], ["C", 0.5, 0.8333, 0.1191], ["C", 0.5, 0.3333, 0.1191], ["C", 0.6667, 0.6667, 0.1191], ["C", 0.8333, 0.0, 0.1191], ["C", 0.6667, 0.1667, 0.1191], ["C", 0.8333, 0.5, 0.1191], ["C", 0.0, 0.8333, 0.1191], ["C", 0.0, 0.3333, 0.1191], ["Si", 0.1667, 0.6667, 0.1587], ["Si", 0.3333, 0.0, 0.1587], ["Si", 0.1667, 0.1667, 0.1587], ["Si", 0.3333, 0.5, 0.1587], ["Si", 0.5, 0.8333, 0.1587], ["Si", 0.5, 0.3333, 0.1587], ["Si", 0.6667, 0.6667, 0.1587], ["Si", 0.8333, 0.0, 0.1587], ["Si", 0.6667, 0.1667, 0.1587], ["Si", 0.8333, 0.5, 0.1587], ["Si", 0.0, 0.8333, 0.1587], ["Si", 0.0, 0.3333, 0.1587], ["C", 1.0, 0.5, 0.1718], ["C", 0.1667, 0.8333, 0.1718], ["C", 0.0, 0.0, 0.1718], ["C", 0.1667, 0.3333, 0.1718], ["C", 0.3333, 0.6667, 0.1718], ["C", 0.3333, 0.1667, 0.1718], ["C", 0.5, 0.5, 0.1718], ["C", 0.6667, 0.8333, 0.1718], ["C", 0.5, 1.0, 0.1718], ["C", 0.6667, 0.3333, 0.1718], ["C", 0.8333, 0.6667, 0.1718], ["C", 0.8333, 0.1667, 0.1718], ["Si", 1.0, 0.5, 0.2116], ["Si", 0.1667, 0.8333, 0.2116], ["Si", 0.0, 0.0, 0.2116], ["Si", 0.1667, 0.3333, 0.2116], ["Si", 0.3333, 0.6667, 0.2116], ["Si", 0.3333, 0.1667, 0.2116], ["Si", 0.5, 0.5, 0.2116], ["Si", 0.6667, 0.8333, 0.2116], ["Si", 0.5, 1.0, 0.2116], ["Si", 0.6667, 0.3333, 0.2116], ["Si", 0.8333, 0.6667, 0.2116], ["Si", 0.8333, 0.1667, 0.2116], ["C", 0.1667, 0.6667, 0.2249], ["C", 0.3333, 0.0, 0.2249], ["C", 0.1667, 0.1667, 0.2249], ["C", 0.3333, 0.5, 0.2249], ["C", 0.5, 0.8333, 0.2249], ["C", 0.5, 0.3333, 0.2249], ["C", 0.6667, 0.6667, 0.2249], ["C", 0.8333, 0.0, 0.2249], ["C", 0.6667, 0.1667, 0.2249], ["C", 0.8333, 0.5, 0.2249], ["C", 0.0, 0.8333, 0.2249], ["C", 0.0, 0.3333, 0.2249], ["H", 0.1667, 0.6667, 0.2474], ["H", 0.3333, 0.0, 0.2474], ["H", 0.1667, 0.1667, 0.2474], ["H", 0.3333, 0.5, 0.2474], ["H", 0.5, 0.8333, 0.2474], ["H", 0.5, 0.3333, 0.2474], ["H", 0.6667, 0.6667, 0.2474], ["H", 0.8333, 0.0, 0.2474], ["H", 0.6667, 0.1667, 0.2474], ["H", 0.8333, 0.5, 0.2474], ["H", 0.0, 0.8333, 0.2474], ["H", 0.0, 0.3333, 0.2474], ["Ge", 0.1181, 0.2999, 0.645], ["O", 0.2223, 0.9334, 0.8385], ["Ge", 0.5537, 0.571, 0.8704], ["O", 0.0288, 0.9519, 0.7462], ["Al", 0.6273, 0.7216, 0.7839], ["O", 0.3835, 0.2036, 0.7067], ["O", 0.378, 0.0465, 0.6575], ["Al", 0.3424, 0.6921, 0.8964], ["O", 0.4688, 0.9751, 0.9689], ["O", 0.2147, 0.5941, 0.7632], ["O", 0.821, 0.1493, 0.6092], ["O", 0.7648, 0.122, 0.7198], ["Ge", 0.4672, 0.8375, 0.9479], ["Ge", 0.9944, 0.42, 0.8284], ["Ge", 0.5448, 0.3677, 0.6991], ["Ge", 0.046, 0.8223, 0.728], ["Ge", 0.3658, 0.5043, 0.9467], ["O", 0.3533, 0.2438, 0.8726], ["Al", 0.6521, 0.1993, 0.8301], ["O", 0.1459, 0.561, 0.9099], ["O", 0.6857, 0.3445, 0.7123], ["O", 0.7648, 0.8936, 0.7747], ["O", 0.8132, 0.1453, 0.961], ["O", 0.6617, 0.8411, 0.6096], ["O", 0.6468, 0.8556, 0.9633], ["O", 0.9139, 0.7605, 0.7027], ["O", 0.1425, 0.4621, 0.6607], ["O", 0.4493, 0.8498, 0.8775], ["O", 0.982, 0.4581, 0.8637], ["O", 0.691, 0.3234, 0.6117], ["O", 0.8354, 0.691, 0.9657], ["O", 0.7711, 0.0193, 0.8911], ["Ge", 0.3862, 0.7384, 0.7729], ["O", 0.3797, 0.5774, 0.8703], ["Ge", 0.2225, 0.2398, 0.8955], ["O", 0.7433, 0.2568, 0.6615], ["O", 0.5257, 0.2157, 0.9181], ["O", 0.5682, 0.3993, 0.6628], ["Ge", 0.3128, 0.6066, 0.6694], ["O", 0.6804, 0.3192, 0.9652], ["Al", 0.8449, 0.51, 0.6269], ["O", 0.9828, 0.4943, 0.6102], ["O", 0.4956, 0.4779, 0.6103], ["Al", 0.3676, 0.2024, 0.934], ["O", 0.4646, 0.5919, 0.6592], ["O", 0.3826, 0.7879, 0.6595], ["O", 0.6051, 0.0096, 0.9256], ["O", 0.0683, 0.1629, 0.7777], ["O", 0.6928, 0.745, 0.8682], ["O", 0.1594, 0.3395, 0.6097], ["Ge", 0.548, 0.4364, 0.8067], ["Ge", 0.4445, 0.4315, 0.6445], ["O", 0.9618, 0.147, 0.6556], ["Ge", 0.2321, 0.9896, 0.6334], ["O", 0.6051, 0.1654, 0.8673], ["O", 0.5532, 0.5128, 0.7173], ["O", 0.3104, 0.1426, 0.611], ["Al", 0.7705, 0.9964, 0.9353], ["Ge", 0.1252, 0.6904, 0.9397], ["O", 0.0178, 0.7476, 0.9208], ["O", 0.8501, 0.8866, 0.9222], ["O", 0.0881, 0.2845, 0.8892], ["O", 0.3846, 0.3698, 0.787], ["Ge", 0.0884, 0.9854, 0.8374], ["Al", 0.3552, 0.5661, 0.832], ["O", 0.466, 0.7073, 0.8044], ["O", 0.1953, 0.0985, 0.9177], ["O", 0.4489, 0.6643, 0.9236], ["Ge", 0.5068, 0.8417, 0.6298], ["O", 0.0104, 0.6846, 0.7524], ["Ge", 0.3487, 0.0348, 0.6938], ["O", 0.5968, 0.3247, 0.8221], ["Al", 0.6838, 0.1573, 0.6297], ["Al", 0.5275, 0.2712, 0.8824], ["O", 0.0039, 0.9912, 0.9655], ["Ge", 0.0979, 0.6473, 0.7787], ["Ge", 0.9245, 0.7743, 0.6657], ["O", 0.3482, 0.1698, 0.9682], ["O", 0.1505, 0.8272, 0.9668], ["Ge", 0.9519, 0.9717, 0.777], ["O", 0.2741, 0.2926, 0.6557], ["O", 0.8968, 0.6035, 0.6585], ["O", 0.9723, 0.9945, 0.6104], ["O", 0.3102, 0.7997, 0.9261], ["O", 0.494, 0.6615, 0.7557], ["O", 0.5055, 0.512, 0.9669], ["O", 0.5179, 0.0382, 0.8139], ["Ge", 0.0035, 0.3914, 0.8961], ["O", 0.5154, 0.0038, 0.6104], ["O", 0.3686, 0.6912, 0.6099], ["Ge", 0.6005, 0.9557, 0.7248], ["O", 0.176, 0.4661, 0.8226], ["O", 0.2703, 0.8069, 0.7915], ["O", 0.2232, 0.8907, 0.7138], ["O", 0.3511, 0.6686, 0.9687], ["O", 0.6665, 0.9875, 0.6487], ["O", 0.1797, 0.8414, 0.611], ["Ge", 0.8363, 0.9867, 0.6352], ["Ge", 0.2328, 0.2015, 0.7936], ["O", 0.52, 0.0388, 0.7018], ["O", 0.0299, 0.5372, 0.9627], ["O", 0.8068, 0.8358, 0.6561], ["O", 0.1003, 0.9299, 0.6597], ["O", 0.3256, 0.5964, 0.7065], ["O", 0.8347, 0.2582, 0.822], ["O", 0.4888, 0.5099, 0.8343], ["O", 0.1794, 0.1718, 0.8289], ["O", 0.6186, 0.8189, 0.7089], ["O", 0.4887, 0.907, 0.7544], ["Al", 0.6883, 0.2202, 0.9372], ["O", 0.2951, 0.0789, 0.7852], ["Ge", 0.7041, 0.2082, 0.6959], ["Ge", 0.496, 0.6379, 0.7187], ["Ge", 0.9577, 0.8362, 0.9442], ["O", 0.9829, 0.5487, 0.8055], ["O", 0.98, 0.8941, 0.8075], ["O", 0.9972, 0.9632, 0.8679], ["Ge", 0.3381, 0.9811, 0.8094], ["Al", 0.6, 0.0097, 0.8861], ["O", 0.84, 0.3052, 0.9136], ["Al", 0.8313, 0.8968, 0.8844], ["O", 0.6186, 0.4628, 0.8821], ["O", 0.2002, 0.3752, 0.964], ["O", 0.674, 0.5918, 0.79], ["O", 0.8154, 0.6363, 0.6089], ["O", 0.3593, 0.3723, 0.9213]]}, "definitions": "The barrier for holes is the channel's valence edge less the insulator's, and that for electrons is the insulator's conduction edge less the channel's. By our own rule, the glass's valence edge passes over one filled level for every 20 anions, which in oxides usually puts it 0.2 to 0.7 eV under the highest, and with nitrogen can put it further. Its conduction edge passes over up to as many empty levels that are spread over fewer than ten atoms.", "run_times": ["r²SCAN and HSE06 on the channel's crystal (8 atoms): 8 s on 16 vCPUs (Intel Xeon).", "melt, quench and vibrations of the glass with PET-MAD, 6 runs (114 atoms): 1,152 to 2,386 s each on 4 vCPUs (AMD EPYC, Intel Xeon).", "r²SCAN relaxation of the glass in the DFT code, 6 runs (114 atoms): 178 to 1,010 s each on 16 vCPUs (Intel Xeon).", "levels of the glass in the DFT code, once with HSE06 and twice with dielectric-dependent PBE0, 6 runs (114 atoms): 486 to 1,150 s each on 16 vCPUs (AMD EPYC, Intel Xeon).", "melt and quench of the insulator on the channel with PET-MAD, 10 runs (294 atoms): 722 to 1,691 s each on 16 vCPUs (AMD EPYC, Intel Xeon).", "r²SCAN relaxation of the stack in the DFT code, 10 runs (390 atoms): 276 to 544 s each on 16 vCPUs (Intel Xeon)."]}